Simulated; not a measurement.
{"formula": "Rb5LiO2Te", "space_group": "P4/mmm", "property": "point defect", "of": {"defect": "Ba on Rb's site", "site": ["Rb", "4i", 0, 0.5, 0.2624]}, "method": {"name": "r²SCAN+rVV10 supercell at one k-point, searched from several starting structures in PBEsol, relaxed in VASP, given its energies by single points in our DFT code, corrected for its size, and set against HSE06's band edges", "program": "VASP 6.6.1 for the supercells' structures, with our DFT code for their energies, our DFT code for the band edges and the permittivity, and pydefect 0.10.1 for the correction", "known_error": "Twenty donors' levels were 0.15 eV from measured ones on average, but the seven deeper than 0.1 eV were 0.4 off and the worst 1.4; formation energies were 0.5 eV off for Schottky and Frenkel pairs, nearly all in halides, and a like calculation of neutral oxygen vacancies was 0.8 eV off. All those tests but the oxygen vacancies' had VASP's energies for the supercells, and not our DFT code's. The cells weren't relaxed again in our DFT code, which would usually change the energies only slightly."}, "notes": ["Only the nearest neighbours are listed, so longer bonds may be left out.", "The remaining notes are on the crystal's structure and ground state.", "Without spin–orbit coupling, a narrow gap in r²SCAN+rVV10 of a compound of Sb, Te, Hg or Tl can be too wide as well as too narrow."], "caution": "Some of these results are doubtful; see the notes after them.", "values": {"host_band_gap_eV": 1.95, "stable_charges": [1, 0], "further_charges_may_be_stable": true, "transition_levels": [{"charges": "+1/0", "above_valence_band_eV": 1.85, "below_conduction_band_eV": 0.1, "kind": "shallow donor"}], "formation_energy_with_fermi_level_at_valence_band_top_eV": {"+1": -0.83, "0": 1.03}, "formation_energy_with_fermi_level_in_mid_gap_eV": 0.15, "growth_for_these_energies": {"favours_the_defect": "most", "chemical_potentials_from_elements_at_0_K_eV": {"Ba": -2.38, "Rb": -0.03}, "in_equilibrium_with": ["the phases into which the crystal would decompose, in its place", "solid Rb₂O from the Materials Project", "solid Rb₉O₂ from the Materials Project", "solid Rb₆BaO₄ (structure by analogy)"]}}, "structure": {"cell": {"a": 5.541, "c": 9.422}, "sites": [["Rb", "1a", 0, 0, 0], ["Rb", "4i", 0, 0.5, 0.2624], ["Li", "1b", 0, 0, 0.5], ["O", "2g", 0, 0, 0.3127], ["Te", "1c", 0.5, 0.5, 0]], "relaxed_in": "r²SCAN+rVV10", "starting_structure": "a calculated one from the Alexandria database"}, "ground_state": {"method": "r²SCAN+rVV10", "program": "our DFT code", "energy_above_hull_meV_per_atom": 41, "magnetic_order": "none"}, "notes_on_the_results": {"notes": ["Charges from +1 to −1 were calculated, in a supercell of 54 atoms whose images lie 12.3 Å apart. There, at one mean-value k-point, away from Γ, VASP relaxed ten defect structures with PBEsol, and then, with r²SCAN+rVV10, the best at each charge that the defect held. A relaxation stops, often at its first step in the second functional, once it is predicted to gain under 4 meV more in the first or 8 meV in the second, and that gain is counted. One that runs out of steps may have up to 50 meV left. The size correction (after Kumagai and Oba) uses a static permittivity of 7.4 to 7.7 by axis. Of two sites it is on the one that is lowest at a charge of +1, by 0.19 eV in PBEsol. Its other charges were started only there, and on another site its levels may differ.", "Aligned by the mean electrostatic potential, HSE06's valence-band top lies 0.60 eV below r²SCAN+rVV10's, and its conduction-band bottom 0.41 eV above r²SCAN+rVV10's, whose gap is 0.94 eV with the supercell's settings. These values leave out spin–orbit coupling, which hardly changes the ground state's gap. Unless it is said below, a deep level stays put while those edges move, so its depth changes by that edge's shift.", "The formation energies and levels are from single points in our DFT code with r²SCAN+rVV10, at the same k-point, on the structures that VASP relaxed: the perfect cell's and the defect's at a charge of +1. The elements' energies are our DFT code's too, as the chemical potentials are. The structures, the spins, the orbitals that decide which states count and the band masses are VASP's. So are r²SCAN's own gap and band edges above.", "The level (+1/0) is shallow: no deeper state of its electron was found by a search that began in PBEsol, and a hydrogen-like model with a calculated band mass of 0.41 free-electron masses binds it by roughly 0.099 eV.", "At a charge of +1, it has 2 O at 2.49 Å and 2 Te at 3.48 Å, where Rb had 2 O at 2.81 Å and 2 Te at 3.71 Å, and lies 0.3 Å off the site.", "These energies put the crystal 41 meV per atom above its competing phases of other formulas, so it is taken as level with them, which narrows the chemical potentials' range or fixes them.", "At a charge of −1 the extra electrons spread widely from each of the search's usual starting structures that settled in PBEsol, whose conduction band lies too low. So three distorted starting structures were relaxed again at a k-point where that band lies 0.52 eV higher. None gave a settled structure with those electrons localised in the gap. A DX centre isn't ruled out.", "O₂ is taken as no richer than at 1000 K and 1 bar, and all else is at 0 K. With the Fermi level less than 0.83 eV above the valence-band top its energy is below zero, so it would form until it had pushed the Fermi level back."]}, "run_times": {"this_property": ["Our DFT code, r²SCAN single point, 2 runs (9 atoms): 4 s (36 k-points) and 12 s (128 k-points) on 4 vCPUs.", "Our DFT code, r²SCAN single point with band energies, 3 runs (9 atoms): from 4 s (36 k-points, bands at 13 k-points) to 14 s (64 k-points, bands at 4 k-points) on 4 vCPUs, summing to 32 s.", "Our DFT code, HSE06 single point with band energies (9 atoms, 75 k-points, bands at 1 k-point): 70 s on 16 vCPUs (Intel Xeon).", "Our DFT code, r²SCAN DFPT Γ-point phonons, permittivity and Born charges with their ground state (9 atoms, 72 k-points, further k-points of its own for the field's response): 58 s on 16 vCPUs (AMD EPYC).", "pydefect, finite-size charge corrections, 9 runs: 2 to 3 s each on 4 vCPUs (AMD EPYC), summing to 19 s.", "Our DFT code, r²SCAN+rVV10 single point, 2 runs (54 atoms, 1 k-point): 67 s and 71 s (charged cell) on 4 vCPUs (Intel Xeon).", "Our DFT code, r²SCAN+rVV10 single point with band energies (9 atoms, 64 k-points, bands at 4 k-points): 22 s on 4 vCPUs (Intel Xeon).", "Its runs, timed or not, include those on the perfect crystal, and any on an element, but not those behind its hull of competing phases."]}}